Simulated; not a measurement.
{"formula": "ZrP2", "space_group": "Pnma", "property": "phonon-limited electrical resistivity", "method": {"name": "Harmonic phonons and their coupling to the electrons by linear response in r²SCAN, without spin–orbit coupling, and then the Boltzmann equation, whose result our own script scales to the converged plasma energy", "program": "dft", "known_error": "In our tests it gave 0.35 to 1.6 times the measured resistivities of 37 compounds, and typically 0.85 times."}, "notes": ["The mesh of phonons stands for a supercell 11 Å wide. The electrons' smearing of 0.4 eV, with which the phonons were calculated, can hide a weak charge-density wave. For the sums over the Fermi surface, the phonons and their coupling were interpolated onto a much denser mesh.", "The resistivity that is given without an axis is the inverse of the conductivity's mean over directions, the mean free path is a mean too, and the plasma energy a root mean square."], "caution": "Some of these results are doubtful; see the notes after them.", "structure": {"cell": {"a": 6.516, "b": 3.526, "c": 8.794}, "sites": [["Zr", "4c", 0.2186, 0.25, 0.1623], ["P", "4c", 0.097, 0.25, 0.8545], ["P", "4c", 0.108, 0.25, 0.4606]], "relaxed_in": "r²SCAN", "starting_structure": "a measured one from the Crystallography Open Database"}, "values": {"resistivity_300K_microohm_cm": 40, "resistivity_by_axis_300K_microohm_cm": {"a": 31, "b": 34, "c": 81}, "resistivity_rise_300K_percent_per_K": 0.4, "resistivity_77K_microohm_cm": 3.9, "resistivity_of_8nm_wire_along_best_of_three_axes_300K_microohm_cm": 65, "current_weighted_mean_free_path_300K_nm": 15, "drude_lifetime_300K_fs": 24, "electronic_thermal_conductivity_by_wiedemann_franz_300K_W_per_m_K": 18, "plasma_energy_eV": 2.3, "plasma_energy_by_axis_eV": {"a": 2.6, "b": 2.5, "c": 1.6}, "root_mean_square_fermi_speed_1e6_m_per_s": 0.53, "states_of_both_spins_at_fermi_level_per_eV_per_atom": 0.12, "electron_phonon_coupling_lambda": null, "transport_electron_phonon_coupling": 0.18, "phonon_energy_below_which_half_of_the_transport_coupling_lies_meV": 30, "phonon_energy_below_which_half_of_the_resistivity_at_77K_lies_meV": 18}, "ground_state": {"method": "r²SCAN", "program": "dft", "energy_above_hull_meV_per_atom": 0, "magnetic_order": "none"}, "notes_on_the_results": {"notes": ["The density of states is averaged over much less than 0.1 eV, and a mean over that range differs from it.", "In μΩ cm, the resistivity is 1207 times the transport coupling, λ_tr, over the square of the plasma energy in eV, times 0.90 for how fully 300 K excites the phonons, and times 1.03 for the rest: the current favours the states that scatter least, and the bands change within kT of the Fermi level. The rise with temperature and the value at 77 K are by Ziman's formula, which at 77 K lay 10 to 80% above the full Boltzmann equation in our tests.", "The wire is a square one along a, the best of three directions at right angles, whose walls scatter every electron diffusely. Wires in other directions may differ: in our two tests on cubic metals, they gave up to 7% more in NiAl, and about twice as much in ReO₃.", "The mean free path isn't scaled to the converged plasma energy, and its convergence with the mesh for the Fermi surface wasn't checked. With an eighth of the points on the mesh for the Fermi surface, the resistivity comes out 5% higher, and changes by up to 6% along single directions, and the wire's differs by 9%. That is usually mostly the coarser mesh's own error, and no error bar. The full mesh's density of states is within 3% of the converged one. The phonons' own mesh wasn't refined. At q = (0, 0, 0.5), q = (0, 0.5, 0.5), q = (0.5, 0, 0.5) and q = (0.5, 0.5, 0.5) in the reciprocal axes of the cell that is given, where a distortion would double the primitive cell, the phonons are merely interpolated, so an instability there could be missed.", "λ comes out at 0.18, but isn't among the values, since it isn't shown to be converged with the meshes.", "The calculation of its superconductivity also tried meshes that this one didn't, and came to λ = 0.18."]}, "run_times": {"this_property": ["r²SCAN single point, 2 runs (12 atoms): 6 s (48 k-points) and 25 s (420 k-points) on 4 vCPUs (AMD EPYC).", "r²SCAN relaxation (12 atoms, 192 k-points, 2 steps): 10 s on 16 vCPUs (AMD EPYC).", "r²SCAN DFPT electron–phonon coupling with its ground state, Boltzmann resistivity and Eliashberg equations (12 atoms, 216 k-points, 8-point q-mesh, 4,096-point fine k- and q-mesh): 58 min on 60 vCPUs (Intel Xeon).", "Together these used 58 vCPU-hours."]}}